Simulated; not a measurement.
{"material": "amorphous Ta₄₆Ti₄₄Ni₁₀", "nominal_atomic_percent": {"Ni": 10.0, "Ta": 46.0, "Ti": 44.0}, "how_its_cells_were_made": "The learned potential PET-MAD-S 1.6 cooled 6 melts of about 100 atoms (starting temperature 2000 to 2300 K) at 16 to 53 K/ps, with its pressure corrected to DFT's, to 45% of their starting temperature, and then to 300 K in a few ps. VASP, in r²SCAN at one k-point, without spin, then relaxed each glass's atoms and volume at 0 K. So fast a quench leaves more disorder than a real glass has, and the composition may really crystallise or unmix.", "cell": "Number 1 of 6. One cell's values scatter about the glass's.", "atoms_in_the_cell": {"Ni": 10, "Ta": 46, "Ti": 44}, "structure": {"method": "A learned potential's quench, relaxed in r²SCAN by VASP.", "cubic_cell_side_angstrom": 11.94, "positions_angstrom": {"Ni": [[5.66, 9.04, 0.38], [10.98, 0.63, 8.46], [9.87, 10.65, 9.77], [6.27, 11.44, 0.97], [0.5, 2.46, 3.13], [6.72, 2.81, 4.62], [6.65, 11.24, 3.51], [11.34, 6.85, 4.31], [0.3, 6.33, 2.12], [6.01, 2.01, 8.33]], "Ta": [[2.99, 3.87, 11.3], [6.07, 6.79, 2.31], [7.68, 7.6, 11.78], [10.52, 3.14, 8.31], [1.92, 6.41, 11.49], [8.35, 2.92, 6.47], [8.11, 3.35, 9.61], [9.84, 0.35, 6.09], [5.75, 8.57, 9.5], [6.12, 1.62, 2.5], [8.95, 1.74, 3.77], [0.76, 11.73, 6.55], [6.98, 0.43, 5.87], [6.99, 5.58, 5.09], [3.88, 11.62, 1.96], [0.59, 4.6, 6.75], [11.14, 7.05, 7.32], [3.6, 5.34, 6.27], [7.71, 9.37, 1.88], [9.87, 9.05, 11.7], [6.45, 7.31, 7.12], [3.11, 2.74, 2.51], [0.84, 4.02, 1.03], [11.77, 9.54, 5.03], [8.71, 5.5, 7.51], [4.18, 6.07, 9.18], [9.63, 1.03, 10.79], [10.48, 4.28, 2.57], [10.43, 3.77, 11.41], [1.4, 4.82, 4.0], [4.79, 4.32, 3.83], [10.54, 9.97, 7.54], [0.74, 8.66, 0.48], [5.49, 4.04, 1.12], [4.92, 6.49, 11.66], [2.39, 2.69, 5.48], [11.05, 11.91, 3.38], [2.75, 9.94, 5.08], [7.8, 10.04, 7.21], [11.44, 2.47, 5.38], [11.8, 8.27, 9.85], [8.75, 8.14, 8.95], [9.12, 7.88, 5.73], [1.34, 10.37, 2.44], [3.78, 8.14, 7.24], [8.28, 0.67, 8.47]], "Ti": [[3.52, 1.23, 9.69], [8.15, 5.15, 0.34], [10.84, 6.44, 0.34], [8.97, 6.86, 2.84], [2.87, 8.58, 10.12], [3.66, 0.59, 6.8], [0.51, 1.9, 10.68], [6.08, 4.58, 7.66], [1.65, 7.91, 3.18], [7.59, 10.44, 10.7], [3.23, 5.78, 1.94], [10.02, 5.93, 9.83], [4.26, 1.61, 0.21], [1.71, 6.59, 8.41], [3.28, 3.64, 8.3], [11.34, 11.21, 0.36], [1.22, 1.98, 8.01], [6.85, 8.42, 4.51], [10.71, 9.08, 2.52], [4.21, 7.26, 4.45], [8.04, 2.52, 0.8], [0.63, 4.53, 9.78], [4.49, 0.78, 4.42], [8.9, 10.42, 4.37], [4.96, 9.53, 3.08], [3.44, 8.62, 1.02], [4.73, 10.83, 10.97], [1.47, 1.06, 1.15], [8.68, 11.83, 1.49], [5.08, 2.76, 6.25], [6.66, 1.04, 10.91], [7.75, 4.32, 2.89], [10.72, 1.77, 1.31], [7.03, 5.99, 9.73], [3.08, 10.77, 8.39], [5.76, 11.37, 8.56], [10.01, 5.03, 5.12], [1.52, 7.21, 5.69], [2.36, 11.0, 11.61], [0.52, 11.14, 9.58], [5.46, 3.6, 10.26], [1.22, 9.17, 7.58], [5.28, 10.16, 5.97], [1.79, 0.47, 4.06]]}}, "density": {"method": "The volume that VASP's r²SCAN gave after the learned potential's quench.", "known_error": "Against 31 measured amorphous metals it was 3% high on average, and its root-mean-square error in a change was 9%.", "g_per_cm3": 10.7}, "resistivity": {"method": "Calculated by the Kubo–Greenwood formula, in r²SCAN without spin, by our plane-wave PAW DFT code, at 500 eV on a shifted 3×3×3 mesh. The formula's delta function is broadened to a half-width of 0.1 eV at 1/e of its height. The conductivity is averaged over the axes. The structure is VASP's relaxed one, with no thermal motion, so the temperature enters only by the Fermi function. Spin–orbit coupling, localisation beyond the cell, and a real sample's impurities, voids and surfaces are left out.", "known_error": "It narrowly missed our bar on 93 measured amorphous metals with under 40% of Mn, Fe and Co. It was about 10% low on average, and the root-mean-square error of the logarithm was 26% (32% among films), against 53% for one constant. By a split made afterwards, the 71 that are based on transition metals give 21% against 28%, with 83% of clearly different pairs in the right order, where our bar is 85%. All ten that measure over 300 µΩ cm came out at 0.4 to 0.7 of that. Only one of the 93 held nitrogen, and none was a boride or phosphide of an early transition metal.", "at_300_k_microohm_cm": 148.0, "at_other_broadenings_microohm_cm": {"0.05 eV": 157.0, "0.2 eV": 146.0, "0.4 eV": 141.0}, "notes_on_the_results": {"cautions": ["Among the checked alloys that were calculated at 100 to 200 µΩ cm, one constant did as well as this method (22%), so a small difference from another such alloy may not be real."]}}, "density_of_states": {"method": "Our sums over the same levels, in r²SCAN without spin, by our plane-wave PAW DFT code, each broadened by exp(−x²/s²) with s = 0.15 eV, and counting both spins.", "known_error": "It wasn't checked against measurements. A measured Sommerfeld coefficient is larger than the bare one, by the electrons' coupling to vibrations and spins.", "at_the_fermi_level_per_ev_and_atom": 1.1}, "run_times": ["r²SCAN ground state and Kubo–Greenwood sums in our DFT code (100 atoms): 311 s on 16 vCPUs (AMD EPYC)."]}